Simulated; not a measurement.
{"formula": "Na2MgGeO4", "space_group": "Pc", "property": "lattice thermal conductivity", "of": {"temperature_K": 600}, "method": {"name": "the phonons' Boltzmann equation with three-phonon, four-phonon and isotope scattering, and wave-like tunnelling between branches, on forces from r²SCAN", "program": "The DFT code, phono3py 4.13 and FourPhonon 1.3, with our own scripts for the force constants", "known_error": "In our test of r²SCAN near 300 K on 7 crystals with such strongly damped phonons, it was typically a factor of 1.4 from the measured value, and mostly too low."}, "notes": ["The crystal is taken as perfectly ordered, and any mixing of its elements on one kind of site, as in a solid solution, would usually lower the conductivity, and greatly if their masses differ widely.", "The conductivity is a mean over directions, for the perfect lattice as it is at 0 K, whether or not that survives to this temperature.", "The force constants were fitted to the forces in 142 randomly displaced supercells, with Born charges found by perturbation theory with r²SCAN.", "The strongest bonds set the cubic forces' share, which says little of a loosely held atom.", "The carriers' medians are weighted by the heat that each mode carries, and that of the free path needn't be the product of the other two. These medians follow whichever modes still carry the heat, so more scattering can raise them.", "Branches are counted from the lowest at each wavevector.", "The phonons' mesh has 405 wavevectors, and a listed mode's share of the heat is that of all its equivalent wavevectors together. The modes nearest Γ also stand for the longer waves that the mesh misses, so their shares, and those of the lowest frequencies, depend on the mesh.", "Tunnelling between branches is in the conductivity, and is left out of the shares of the heat and of the medians.", "An element's sites are numbered in the order in which the structure lists them.", "Wavevectors q are in the reciprocal axes of the conventional cell.", "The remaining notes are on the crystal's structure and ground state.", "The gap in r²SCAN is typically 20 to 30% too narrow, by our tests."], "caution": "Some of these results are doubtful; see the notes after them.", "values": {"conductivity_W_per_m_K": 3.8, "conductivity_by_axis_W_per_m_K": {"a": 3.6, "b": 3.2, "c": 4.2}, "principal_conductivities_W_per_m_K": [3.2, 3.6, 4.5], "isotopically_pure_conductivity_W_per_m_K": 3.8, "conductivity_in_100_nm_grains_W_per_m_K": 3.0, "conductivity_by_axis_within_one_100_nm_grain_W_per_m_K": {"a": 2.9, "b": 2.5, "c": 3.3}, "frequency_below_which_heat_is_carried_in_100_nm_grains_cm-1": {"50%": 70, "90%": 185}, "percent_of_heat_by_the_lowest_three_branches_in_100_nm_grains": 70, "lattice_thermal_diffusivity_mm2_per_s": 1.3, "isochoric_heat_capacity_MJ_per_m3_K": 2.87, "heat_carriers": {"median_free_path_nm": 24, "median_speed_km_per_s": 3.2, "median_lifetime_ps": 5.9, "percent_of_heat_capacity_that_carries_half_the_heat": 0.68}, "frequency_below_which_heat_is_carried_cm-1": {"50%": 62, "90%": 161}, "percent_of_heat_by_frequency_cm-1": {"0 to 25": 7, "25 to 50": 30, "50 to 75": 28, "75 to 100": 12, "100 to 125": 8, "125 to 150": 4, "150 to 175": 3, "175 to 200": 2, "200 to 225": 1, "over 225": 5}, "percent_of_heat_by_branch": {"1": 28, "2": 29, "3": 19, "4": 4, "5": 3, "6": 2, "7 to 48": 14}, "modes_that_carry_the_most_heat": [{"branch": 2, "at": "q = (0, 1/9, 0)", "equivalent_wavevectors": 2, "frequency_cm-1": 24, "speed_km_per_s": 3.6, "lifetime_ps": 46, "percent_of_heat": 2.9}, {"branch": 1, "at": "q = (1/9, 1/9, −1/5)", "equivalent_wavevectors": 4, "frequency_cm-1": 31, "speed_km_per_s": 3.5, "lifetime_ps": 19, "percent_of_heat": 2.3}, {"branch": 1, "at": "q = (0, 0, 1/5)", "equivalent_wavevectors": 2, "frequency_cm-1": 35, "speed_km_per_s": 3.7, "lifetime_ps": 26, "percent_of_heat": 2.2}, {"branch": 2, "at": "q = (0, 1/9, 1/5)", "equivalent_wavevectors": 4, "frequency_cm-1": 42, "speed_km_per_s": 3.6, "lifetime_ps": 17, "percent_of_heat": 2.2}, {"branch": 2, "at": "q = (0, 0, 1/5)", "equivalent_wavevectors": 2, "frequency_cm-1": 37, "speed_km_per_s": 3.9, "lifetime_ps": 23, "percent_of_heat": 2.2}, {"branch": 1, "at": "q = (1/9, 0, −1/5)", "equivalent_wavevectors": 2, "frequency_cm-1": 25, "speed_km_per_s": 3.2, "lifetime_ps": 36, "percent_of_heat": 2.2}, {"branch": 3, "at": "q = (0, 1/9, 0)", "equivalent_wavevectors": 2, "frequency_cm-1": 39, "speed_km_per_s": 5.7, "lifetime_ps": 14, "percent_of_heat": 2.1}, {"branch": 2, "at": "q = (1/9, 1/9, −1/5)", "equivalent_wavevectors": 4, "frequency_cm-1": 36, "speed_km_per_s": 3.8, "lifetime_ps": 15, "percent_of_heat": 2.0}], "heat_capacity_weighted_anharmonic_linewidth_percent_of_frequency": 4.3, "cubic_forces_at_classical_thermal_displacements_percent_of_harmonic": 25, "four_phonon_percent_of_heat_carrying_phonons_scattering": 14, "tunnelling_percent_of_conductivity": 19}, "structure": {"cell": {"a": 5.33, "b": 5.625, "c": 8.89, "beta": 126.78}, "sites": [["Na", "2a", 0, 0.1731, 0], ["Na", "2a", 0.2534, 0.3204, 0.7554], ["Mg", "2a", 0.7367, 0.3165, 0.2499], ["Ge", "2a", 0.4853, 0.1833, 0.5027], ["O", "2a", 0.1305, 0.2072, 0.4749], ["O", "2a", 0.4243, 0.2938, 0.2982], ["O", "2a", 0.5942, 0.1187, 0.031], ["O", "2a", 0.7715, 0.3477, 0.704]], "relaxed_in": "r²SCAN", "starting_structure": "a calculated one from the Materials Cloud three-dimensional crystals database, as copied in the data set Massive Atomic Diversity"}, "ground_state": {"method": "r²SCAN", "program": "dft", "energy_above_hull_meV_per_atom": 0, "magnetic_order": "none"}, "notes_on_the_results": {"notes": ["The direction of the lowest principal value lies along b.", "The conductivity would be 15% higher without four-phonon scattering, and unchanged in the relaxation-time approximation.", "Our own correction for the longest sound waves, which phono3py's mesh samples poorly, gives 13% of the conductivity.", "The grains' walls are taken to scatter every phonon. The conductivity in grains includes 0.70 W/(m K) of tunnelling, which was calculated again with the walls' scattering added to the modes' widths. The values by axis within one grain include tunnelling.", "Tunnelling isn't calculated again for the mean values without four-phonon scattering and with one isotope of each element, but is held at 0.70 W/(m K).", "By the fitted force constants, the lowest optical mode at Γ is 110 cm⁻¹, with 38% of its kinetic energy on O (19% on O2 and 15% on O4), 36% on Ge and 24% on Na (23% on Na1); and the lowest mode of the waves that double the cell, at q = (1/2, 0, 0), is 72 cm⁻¹, with 46% of its kinetic energy on O (18% on O3 and 13% on O2) and 43% on Na (25% on Na1 and 18% on Na2). A mode can be low because its atoms are heavy, so these shares needn't show which atom is held most loosely.", "At 600 K its phonons are strongly damped. Heat then also shifts their frequencies, which is left out, and can change the value by a third or more.", "A separate calculation of its harmonic spectrum, by frozen waves, found no imaginary mode at its own wavevectors."]}, "run_times": {"this_property": ["Drawing of randomly displaced supercells: 2 s on 4 vCPUs (AMD EPYC).", "r²SCAN single point, 90 runs: from 7 s (80 atoms, 4 k-points) to 15 s (80 atoms, 6 k-points) on 16 vCPUs (AMD EPYC), summing to 14 min.", "r²SCAN single point, 56 runs: from 9 s (48 atoms, 4 k-points) to 20 s (48 atoms, 2×2×2 k-mesh) on 4 vCPUs (AMD EPYC), summing to 14 min.", "r²SCAN DFPT permittivity and Born charges with their ground state (16 atoms, 48 k-points, further k-points of its own for the field's response): 17 s on 16 vCPUs (AMD EPYC).", "phono3py and FourPhonon, phonon Boltzmann transport with three-phonon scattering and randomly sampled four-phonon processes, after a fit of force constants to given forces (16 atoms, 405 three-phonon q-points): 10 min on 16 vCPUs (AMD EPYC).", "Together these used 7.6 vCPU-hours."]}}